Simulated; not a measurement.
{"formula": "MnPt12In3", "space_group": "P4/mmm", "property": "relaxed structure and formation energy", "method": {"name": "r²SCAN", "program": "our DFT code", "known_error": "On magnetic metals in our tests, it missed measured formation enthalpies by 0.08 eV per atom and volumes by 2% on average. Its competing phases and elements may have used any of our builds. Put on one zero, their energies agreed within 0.13 meV per atom in nine of ten, but about one magnetic run in fifty ended in another state."}, "notes": ["A learned potential took the relaxation's first steps, and DFT finished it. No distortion of lower symmetry was looked for, except any that an order of spins or orbitals brings, so the crystal may be unstable against one.", "The values with spin–orbit coupling rest on a further run, with no atom moved and the spins started along c. All the others leave it out. In our tests on six compounds, our DFT code and VASP differed by 0.01 eV per atom on average in the coupling's effect on the formation energy.", "The hull is built from a list of measured and predicted phases of these elements, in the same method. Most of those were relaxed by a learned potential and then loosely by DFT, which in a few left the potential's cell as it was.", "In our tests the cohesive energies of 22 transition metals missed by 0.4 eV per atom on average, and a compound carries its elements' errors in proportion.", "The states at the Fermi level are averaged over about 0.1 eV.", "A label such as Pt1 counts that element's sites, in the structure's order.", "The formation energy is relative to antiferromagnetic δ-Mn (lower in r²SCAN than its usual form), fcc Pt and tetragonal In.", "Our list of phases has no other structure of this formula, so none was compared.", "r²SCAN can give a metal moments that are too large, or that the real one lacks, and can choose the wrong order."], "caution": "Some of these results are doubtful; see the notes after them.", "structure": {"cell": {"a": 3.991, "c": 15.943}, "sites": [["Mn", "1a", 0, 0, 0], ["Pt", "1c", 0.5, 0.5, 0], ["Pt", "1d", 0.5, 0.5, 0.5], ["Pt", "2h", 0.5, 0.5, 0.2463], ["Pt", "4i", 0, 0.5, 0.1192], ["Pt", "4i", 0, 0.5, 0.3731], ["In", "1b", 0, 0, 0.5], ["In", "2g", 0, 0, 0.2468]], "relaxed_in": "r²SCAN", "before_relaxation": {"source": "a calculated one from the Alexandria database", "space_group": "P4/mmm", "cell": {"a": 4.031, "c": 15.983}, "sites": [["Mn", "1a", 0, 0, 0], ["Pt", "1c", 0.5, 0.5, 0], ["Pt", "1d", 0.5, 0.5, 0.5], ["Pt", "2h", 0.5, 0.5, 0.2453], ["Pt", "4i", 0, 0.5, 0.1179], ["Pt", "4i", 0, 0.5, 0.3728], ["In", "1b", 0, 0, 0.5], ["In", "2g", 0, 0, 0.2462]]}}, "values": {"formation_energy_eV_per_atom": -0.448, "energy_above_hull_meV_per_atom": 6, "cohesive_energy_eV_per_atom": 5.36, "band_gap_eV": 0.0, "states_at_fermi_level_per_eV_per_atom": 0.86, "unenhanced_sommerfeld_coefficient_mJ_per_K2_per_mol_of_atoms": 2.02, "density_g_per_cm3": 17.92, "volume_Å3_per_atom": 15.87, "magnetic_order": "ferromagnetic", "kind_of_order_is_decided_in_this_method": false, "net_moment_μB_per_formula_unit": 4.54, "formation_energy_with_spin_orbit_eV_per_atom": -0.416, "band_gap_with_spin_orbit_eV": 0.0, "states_at_fermi_level_with_spin_orbit_per_eV_per_atom": 0.78, "dimensions_of_bonding": 3, "is_polar": false, "nearest_neighbours_Å": {"Mn–Pt": 2.76, "Pt–Pt": 2.76, "Pt–In": 2.82}, "neighbours": {"Mn": "12 Pt (8 at 2.76 and 4 at 2.82 Å) [cuboctahedron]", "Pt1": "8 Pt at 2.76 Å and 4 Mn at 2.82 Å [cuboctahedron]", "Pt2, Pt3 and Pt5": "4 In at 2.82 to 2.84 Å and 8 Pt at 2.82 to 2.84 Å [cuboctahedron]", "Pt4": "2 Mn at 2.76 Å, 8 Pt (2 at 2.76, 4 at 2.82 and 2 at 2.84 Å) and 2 In at 2.85 Å [cuboctahedron]", "In1 and In2": "12 Pt at 2.82 to 2.85 Å [cuboctahedron]"}, "shortest_distances_of_other_pairs_Å": {"Mn–In": 3.94, "Mn–Mn": 3.99, "In–In": 3.99}, "lowest_mixture_of_other_formulas": [{"formula": "Pt3In", "space_group": "Pm-3m", "share_of_atoms": 0.75, "formation_energy_eV_per_atom": -0.433, "structure_is_from": "the Materials Project"}, {"formula": "MnPt3", "space_group": "Pm-3m", "share_of_atoms": 0.25, "formation_energy_eV_per_atom": -0.515, "structure_is_from": "the Materials Project"}], "energy_above_that_mixture_meV_per_atom": 6}, "notes_on_the_results": {"notes": ["The relaxed crystal is itself among the listed phases, one from Alexandria.", "The magnetic order is undecided, since the lowest states are too close to rank with confidence."]}, "run_times": {"relaxation_and_ground_state": ["The learned potential PET-OMat, first guess at the structure, which DFT may not use (16 atoms): 10 s on 4 vCPUs (Intel Xeon).", "Our DFT code, r²SCAN single point (16 atoms, 32 k-points, spin-polarised): 15 s on 4 vCPUs (AMD EPYC).", "Our DFT code, r²SCAN single point, 12 runs (spin-polarised): from 11 s (16 atoms, 196 k-points, light settings) to 2.0 min (32 atoms, 576 k-points) on 16 vCPUs, summing to 8.5 min.", "Our DFT code, r²SCAN relaxation (16 atoms, 243 k-points, spin-polarised, 5 steps): 22 s on 16 vCPUs (AMD EPYC).", "Our DFT code, r²SCAN single point with band energies (16 atoms, 1,152 k-points, bands at 111 k-points, spin-polarised): 58 s on 16 vCPUs (AMD EPYC).", "Our DFT code, r²SCAN single point with density of states (16 atoms, 98 k-points, 784-point k-mesh for the density of states, spin-polarised): 21 s on 16 vCPUs (AMD EPYC).", "Our DFT code, r²SCAN+SOC single point with density of states (16 atoms, 98 k-points, 784-point k-mesh for the density of states): 76 s on 16 vCPUs (AMD EPYC).", "Together these used 3.1 vCPU-hours."]}}